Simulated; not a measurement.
{"formula": "Rb4NaNp3S8", "space_group": "R-3m", "property": "a calculation that gave no result", "of": {"calculation": "small strains"}, "method": {"name": "small strains, for the crystal as relaxed in r²SCAN+rVV10", "program": "The DFT code for the ground state"}, "notes": ["The remaining notes are on the crystal's structure and ground state.", "A partly filled 5f shell has several states in r²SCAN, and a calculation can end in one that is up to 0.1 eV per atom above the lowest, with another gap and another ranking of the magnetic orders.", "The ground state's moments on neptunium are the spins alone, without the orbital moments that spin–orbit coupling brings. The real moments on neptunium, and their order, may be quite different, or they may vanish.", "r²SCAN+rVV10 can give a metal moments that are too large, or that the real one lacks, and can choose the wrong order."], "caution": "The crystal's structure or ground state is in some doubt; see the notes after the results.", "structure": {"cell": {"a": 8.241, "c": 22.694}, "sites": [["Rb", "3a", 0, 0, 0], ["Rb", "9e", 0.5, 0, 0], ["Na", "3b", 0, 0, 0.5], ["Np", "9d", 0.5, 0, 0.5], ["S", "6c", 0, 0, 0.2322], ["S", "18h", 0.1577, 0.8423, 0.1026]], "relaxed_in": "r²SCAN+rVV10", "starting_structure": "a calculated one from the Alexandria database"}, "ground_state": {"method": "r²SCAN+rVV10", "program": "dft", "energy_above_hull_meV_per_atom": 14, "magnetic_order": "ferromagnetic", "kind_of_order_is_decided_in_this_method": false}, "notes_on_the_results": {"notes": ["A strained cell's electrons did not reach self-consistency.", "The remaining notes are on the crystal's structure and ground state.", "The magnetic order is undecided, since no other order was obtained on this structure.", "A distortion to a lower symmetry shifts atoms by up to 0.04 Å, which is averaged out in the structure that is given.", "The ground state's Fermi level lies about 0.2 eV above a gap of about 0.3 eV, with 1 electron between them for every 16 atoms. r²SCAN puts the filled 5f levels of neptunium too high and the empty ones too low, which can close a gap, and then makes its magnetic order unreliable.", "Spin–orbit coupling takes the ground state's density of states at the Fermi level from 0.25 to 0.33 per eV per atom."]}, "run_times": {"this_calculation": ["r²SCAN+rVV10 relaxation in a fixed cell for the elastic constants, with its SCF unconverged, 4 runs (16 atoms, 448 k-points, spin-polarised): 13 to 33 min each on 16 vCPUs (Intel Xeon), summing to 79 min."]}}